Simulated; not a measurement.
{"material": "amorphous SiO₂/largely crystalline HfO₂ with an oxide layer of 75% Rb and 25% Ge", "family": "dipole layers between amorphous silica and largely crystalline hafnia", "design": {"dopant": "Rb", "codopant": "Ge", "share": 25}, "added_cations_1e14_per_cm2": {"Ge": 1.81, "Rb": 5.44}, "method": "Learned potentials made this structure. NEP89 quenched the two films, and PET-MAD relaxed them, and then, with every mass set to 25 u, melted the middle of the stack at 5000 K, held it at 3200 K for 4.5 ps, cooled it to 1400 K in 9 ps and then to 100 K, and relaxed it. r²SCAN at 500 eV (PAW, Γ point, dipole correction) then relaxed it for up to 12 steps, towards 0.12 eV/Å. Atoms tagged 0 stayed where the potentials put them, and those tagged 2 moved as one body. The undoped stacks' and crystalline oxides' values were calculated beforehand in the DFT code, with the same PAW files. A threshold shift is the vacuum step of a blank, which is the same stack with a layer of HfO₂, less this stack's.", "check_against_measurements": "This method missed its check: for six elements, differences between mean shifts were 0.32 V off, where 0.25 was allowed and predicting no change gives 0.44. That supports a large change's direction, and not its size. The other quantities are unchecked. No measured shift was compared for Ge. No measured shift was compared for Rb.", "limits": "There is no silicon channel, gate metal or fixed charge, and the layer was put at the interface by hand. The potentials have no explicit long-range electrostatics. PET-MAD's energies favour large dipoles more than r²SCAN's do, so it probably exaggerates differences between layers. The slab's free faces can set its gap. The melt's height is fixed by an assumed volume for each oxide, which the added thickness mostly repeats.", "note": "This is one small glass. Its step scatters from glass to glass by 0.6 to 1.2 V, depending on the layer, so only the mean of many is a prediction. A state's shares are as the DFT code divides it among the atoms, and another division would give other shares.", "zero_of_the_shifts": "The blank only adds HfO₂ to HfO₂, which should shift nothing, yet its vacuum step lies 0.26 ± 0.05 V from that of the stack with no layer, for an unknown cause. So the zero of these shifts is unsure by about that much, and those from the blank were mostly more negative than the measured ones.", "threshold_shift_of_all_cells_V": {"mean": -1.638, "standard_error": 0.102, "cells": 123, "mean_from_the_stack_with_no_layer": -1.373}, "r2SCAN": {"vacuum_step_hafnia_less_silica_eV": -1.131, "slab_gap_eV": 3.775, "highest_filled_state_shares": {"O": 0.93, "Si": 0.0, "Hf": 0.01, "Rb": 0.03, "Ge": 0.03}, "lowest_empty_state_shares": {"O": 0.39, "Si": 0.0, "Hf": 0.61, "Rb": 0.0, "Ge": 0.0}, "threshold_shift_V": -0.331, "largest_force_left_eV_per_angstrom": 0.435, "dopants": {"Ge": {"effective_coordination_number": 3.9, "oxygen_bond_angstrom": 1.761, "share_of_its_oxygens_on_Si": 0.12, "share_of_its_oxygens_on_Hf": 0.75}, "Rb": {"effective_coordination_number": 5.82, "oxygen_bond_angstrom": 2.946, "share_of_its_oxygens_on_Si": 0.56, "share_of_its_oxygens_on_Hf": 0.41}}, "Si_O_Si_bridges": 48, "oxygens_on_one_Si": 2, "O_O_bonds": 0}, "structure_from_the_learned_potentials": {"cell_angstrom": [10.5, 10.5, 29.0], "elements": "O Si O O O O O O O O O O O Si Si Si O O Si Si O O O O Si Si O Si Si O Si O Si O O O O Si O Si Si O O O Si O O O O O Si O O O O O O O Si O Si O Si O O Si Si Si Si O O O Hf O O Hf Hf O O O O O O O O O O O O Hf O O O Hf O Hf O O O O O O Hf O Hf O O Hf Hf Hf O O Hf O O O Hf Hf O O O O Hf O Hf Hf O Hf O Hf O Hf O O Hf Hf O O O Hf O O O Hf Rb Rb O O Rb Rb O O Rb O Ge O Rb O Ge", "tags": "011001110001000011001101111100011001001110000010100101100001111000110011111211222221112122211112112122211122112122221122112121221122211222111212111111111111111", "positions_angstrom": [[9.02, 7.674, 5.921], [7.956, 7.936, 12.382], [3.238, 7.81, 10.524], [6.569, 7.898, 8.531], [5.704, 0.952, 7.572], [3.406, 8.825, 12.745], [7.865, 7.984, 14.141], [2.607, 1.779, 9.491], [7.184, 9.766, 5.983], [5.627, 4.313, 5.355], [6.888, 3.154, 7.239], [1.295, 2.953, 11.348], [9.786, 10.264, 5.88], [10.114, 6.482, 6.259], [3.222, 9.884, 6.201], [6.782, 3.162, 5.611], [9.617, 7.659, 12.593], [0.687, 7.344, 10.518], [4.653, 4.762, 6.62], [9.652, 3.538, 5.895], [5.57, 6.026, 10.168], [8.246, 8.05, 10.584], [3.261, 10.345, 7.753], [5.82, 2.753, 9.619], [5.72, 5.782, 11.755], [2.113, 6.911, 9.816], [1.72, 6.89, 12.982], [0.392, 6.868, 12.049], [9.175, 4.836, 8.517], [6.327, 1.685, 5.121], [5.993, 0.391, 6.048], [7.141, 10.249, 9.846], [3.189, 9.449, 11.202], [0.166, 2.249, 5.754], [3.303, 5.57, 6.196], [0.094, 5.228, 12.051], [5.41, 5.811, 7.586], [2.508, 6.942, 6.613], [4.732, 9.944, 10.795], [5.525, 2.777, 11.218], [7.718, 8.813, 9.268], [2.224, 7.022, 8.205], [3.272, 8.268, 6.12], [9.987, 6.098, 7.851], [8.67, 9.215, 6.411], [1.891, 0.118, 5.58], [7.049, 6.527, 12.31], [4.352, 3.371, 7.457], [6.261, 1.407, 11.765], [10.084, 5.055, 5.448], [0.534, 0.724, 6.283], [9.986, 4.232, 9.805], [1.067, 7.062, 5.901], [2.665, 0.561, 11.88], [6.087, 4.143, 11.937], [8.748, 9.251, 8.033], [8.274, 3.358, 5.039], [9.363, 3.619, 7.478], [5.638, 2.512, 8.046], [3.944, 2.832, 11.511], [6.233, 10.327, 11.222], [4.383, 6.206, 12.552], [0.785, 4.418, 10.804], [4.597, 10.316, 5.481], [0.81, 0.624, 7.912], [6.348, 6.304, 8.786], [2.628, 1.971, 11.125], [3.307, 7.285, 13.311], [2.168, 0.381, 8.802], [7.698, 5.417, 8.781], [6.993, 9.373, 12.315], [2.029, 5.26, 10.159], [0.315, 7.75, 18.249], [1.957, 8.97, 18.267], [7.104, 9.355, 20.182], [1.927, 0.892, 23.528], [1.891, 10.349, 19.801], [2.026, 6.439, 18.126], [3.676, 7.291, 23.96], [3.676, 10.098, 23.9], [7.175, 10.1, 23.908], [7.178, 2.041, 23.958], [3.677, 4.848, 23.906], [0.189, 0.966, 20.022], [7.136, 3.763, 20.282], [3.626, 6.259, 20.145], [8.917, 4.895, 21.952], [7.594, 6.497, 16.714], [8.925, 7.616, 22.144], [8.926, 0.894, 23.53], [5.425, 10.143, 21.947], [7.287, 6.324, 19.678], [8.95, 8.512, 18.612], [5.266, 10.3, 19.814], [3.625, 8.963, 20.305], [1.927, 6.142, 23.532], [10.102, 7.625, 16.329], [10.484, 6.201, 19.544], [8.916, 10.143, 21.946], [5.675, 1.318, 18.604], [7.174, 4.85, 23.914], [5.426, 4.894, 21.951], [5.428, 0.893, 23.532], [1.73, 0.278, 15.271], [5.445, 5.127, 19.775], [5.231, 6.527, 18.195], [3.676, 2.039, 23.958], [0.177, 3.479, 22.432], [0.102, 2.488, 18.611], [1.87, 5.122, 19.802], [1.924, 4.89, 21.95], [3.593, 1.006, 20.021], [3.678, 8.728, 22.429], [1.927, 2.364, 22.141], [5.427, 7.616, 22.147], [1.924, 10.139, 21.945], [3.604, 7.643, 18.692], [8.825, 5.018, 19.876], [0.174, 10.098, 23.898], [0.177, 7.291, 23.958], [3.751, 3.762, 20.276], [0.278, 8.944, 20.254], [0.177, 8.728, 22.428], [3.419, 2.437, 16.535], [7.177, 3.484, 22.435], [9.043, 10.13, 19.814], [7.178, 7.292, 23.961], [3.677, 3.479, 22.432], [0.132, 3.761, 20.331], [7.205, 2.622, 18.016], [0.178, 2.039, 23.957], [8.925, 6.145, 23.535], [5.429, 2.366, 22.146], [8.978, 3.809, 18.29], [6.929, 7.831, 18.178], [5.428, 6.144, 23.536], [8.927, 2.367, 22.144], [0.175, 4.849, 23.903], [0.388, 2.505, 16.56], [3.762, 2.504, 18.585], [1.888, 1.157, 18.172], [1.926, 7.613, 22.143], [1.913, 3.662, 18.502], [7.176, 8.733, 22.432], [9.676, 1.024, 10.252], [9.179, 0.498, 15.437], [7.448, 9.059, 16.593], [3.572, 7.133, 14.858], [5.226, 5.055, 15.719], [8.286, 4.322, 14.098], [5.386, 3.824, 18.236], [5.172, 9.024, 18.254], [4.486, 9.924, 15.172], [1.984, 9.797, 9.968], [8.382, 7.787, 15.782], [8.669, 1.17, 18.535], [1.485, 5.335, 15.598], [7.267, 2.649, 16.172], [1.889, 1.544, 16.343]]}, "structure_after_r2SCAN": {"cell_angstrom": [10.5, 10.5, 29.0], "elements": "O Si O O O O O O O O O O O Si Si Si O O Si Si O O O O Si Si O Si Si O Si O Si O O O O Si O Si Si O O O Si O O O O O Si O O O O O O O Si O Si O Si O O Si Si Si Si O O O Hf O O Hf Hf O O O O O O O O O O O O Hf O O O Hf O Hf O O O O O O Hf O Hf O O Hf Hf Hf O O Hf O O O Hf Hf O O O O Hf O Hf Hf O Hf O Hf O Hf O O Hf Hf O O O Hf O O O Hf Rb Rb O O Rb Rb O O Rb O Ge O Rb O Ge", "tags": "011001110001000011001101111100011001001110000010100101100001111000110011111211222221112122211112112122211122112122221122112121221122211222111212111111111111111", "positions_angstrom": [[9.02, 7.674, 5.921], [7.868, 7.982, 12.359], [3.21, 7.863, 10.497], [6.569, 7.898, 8.531], [5.704, 0.952, 7.572], [3.399, 8.963, 12.658], [7.704, 7.836, 14.15], [2.595, 1.795, 9.463], [7.184, 9.766, 5.983], [5.627, 4.313, 5.355], [6.888, 3.154, 7.239], [1.274, 3.016, 11.318], [9.786, 10.264, 5.88], [10.114, 6.482, 6.259], [3.222, 9.884, 6.201], [6.782, 3.162, 5.611], [9.531, 7.715, 12.591], [0.618, 7.403, 10.43], [4.653, 4.762, 6.62], [9.652, 3.538, 5.895], [5.503, 6.05, 10.138], [8.217, 8.078, 10.575], [3.261, 10.345, 7.753], [5.825, 2.774, 9.613], [5.64, 5.836, 11.731], [2.084, 6.957, 9.807], [1.658, 7.071, 12.851], [0.308, 6.974, 11.969], [9.175, 4.836, 8.517], [6.327, 1.685, 5.121], [5.993, 0.391, 6.048], [7.136, 10.286, 9.824], [3.188, 9.517, 11.127], [0.166, 2.249, 5.754], [3.303, 5.57, 6.196], [0.06, 5.326, 12.015], [5.41, 5.811, 7.586], [2.508, 6.942, 6.613], [4.717, 10.022, 10.703], [5.496, 2.83, 11.207], [7.702, 8.838, 9.259], [2.224, 7.022, 8.205], [3.272, 8.268, 6.12], [9.987, 6.098, 7.851], [8.67, 9.215, 6.411], [1.891, 0.118, 5.58], [6.981, 6.577, 12.236], [4.352, 3.371, 7.457], [6.227, 1.453, 11.755], [10.084, 5.055, 5.448], [0.534, 0.724, 6.283], [9.978, 4.252, 9.808], [1.067, 7.062, 5.901], [2.64, 0.632, 11.847], [6.012, 4.21, 11.91], [8.748, 9.251, 8.033], [8.274, 3.358, 5.039], [9.363, 3.619, 7.478], [5.638, 2.512, 8.046], [3.913, 2.884, 11.473], [6.21, 10.38, 11.187], [4.338, 6.34, 12.569], [0.769, 4.483, 10.807], [4.597, 10.316, 5.481], [0.81, 0.624, 7.912], [6.348, 6.304, 8.786], [2.593, 2.037, 11.09], [3.228, 7.453, 13.238], [2.168, 0.381, 8.802], [7.698, 5.417, 8.781], [6.949, 9.419, 12.29], [2.014, 5.321, 10.177], [-0.222, 9.077, 17.983], [1.418, 10.272, 17.924], [6.53, 10.673, 19.805], [1.328, 2.282, 23.175], [1.29, 11.683, 19.44], [1.47, 7.748, 17.85], [3.077, 8.681, 23.607], [3.077, 11.488, 23.548], [6.576, 11.49, 23.556], [6.579, 3.431, 23.606], [3.077, 6.239, 23.553], [-0.396, 2.339, 19.768], [6.556, 5.139, 19.919], [3.072, 7.613, 19.83], [8.317, 6.285, 21.599], [7.521, 7.542, 17.142], [8.326, 9.007, 21.792], [8.326, 2.285, 23.178], [4.826, 11.533, 21.594], [6.643, 7.745, 19.585], [8.427, 10.046, 18.144], [4.665, 11.636, 19.468], [3.035, 10.324, 19.957], [1.328, 7.533, 23.18], [9.708, 8.818, 16.064], [9.918, 7.578, 19.286], [8.316, 11.534, 21.594], [5.131, 2.663, 18.331], [6.575, 6.241, 23.561], [4.826, 6.285, 21.599], [4.828, 2.284, 23.179], [0.99, 1.584, 14.86], [4.871, 6.475, 19.452], [4.736, 7.871, 17.896], [3.077, 3.429, 23.606], [-0.422, 4.87, 22.08], [-0.499, 3.813, 18.304], [1.308, 6.43, 19.469], [1.325, 6.281, 21.597], [2.969, 2.351, 19.565], [3.079, 10.119, 22.077], [1.328, 3.754, 21.788], [4.827, 9.006, 21.794], [1.325, 11.53, 21.592], [3.067, 8.954, 18.37], [8.218, 6.442, 19.457], [-0.425, 11.489, 23.545], [-0.422, 8.681, 23.606], [3.152, 5.123, 19.919], [-0.314, 10.298, 19.906], [-0.422, 10.118, 22.076], [2.772, 3.603, 16.222], [6.577, 4.874, 22.083], [8.484, 11.518, 19.497], [6.579, 8.683, 23.608], [3.078, 4.87, 22.079], [-0.459, 5.138, 19.973], [6.647, 3.934, 17.731], [-0.421, 3.43, 23.605], [8.326, 7.535, 23.183], [4.83, 3.757, 21.794], [8.401, 5.104, 17.97], [6.413, 9.171, 18.009], [4.828, 7.534, 23.184], [8.327, 3.758, 21.792], [-0.424, 6.239, 23.551], [-0.262, 3.825, 16.205], [3.224, 3.861, 18.191], [1.08, 2.379, 17.783], [1.327, 9.004, 21.79], [1.338, 4.946, 18.167], [6.577, 10.124, 22.08], [9.55, 1.266, 10.085], [8.467, 1.449, 15.43], [6.789, 9.744, 16.065], [3.34, 7.511, 14.796], [5.467, 6.238, 15.384], [8.5, 4.874, 14.097], [4.807, 5.154, 17.885], [4.624, 10.368, 17.919], [3.46, 10.774, 14.726], [1.952, 9.82, 9.966], [8.005, 8.502, 15.705], [8.101, 2.509, 18.227], [1.053, 6.328, 15.562], [6.745, 3.766, 15.904], [1.196, 2.797, 15.995]]}, "run_times": ["melt and quench of 2 cells with the learned potential PET-MAD, 64 runs (159 atoms): 2,054 to 6,371 s each on 4 vCPUs (AMD EPYC, Intel Xeon).", "r²SCAN relaxation, 125 runs (159 atoms): 105 to 773 s each on 16 vCPUs (AMD EPYC, Intel Xeon).", "HSE06 single point, 4 runs (159 atoms): 440 to 1,208 s each on 16 vCPUs (AMD EPYC, Intel Xeon)."]}